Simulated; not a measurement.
{"conductor": "Pt (fcc)", "space_group": "Fm-3m (225)", "shape": "a free-standing (100) film", "atoms_in_the_bare_cut's_repeat": "Pt2", "nominal_thickness_nm_at_PBEsol's_lattice": 0.39, "series": ["The (100) films of Pt (fcc)"], "about": "The ballistic conductance counts the channels that are open along the current, with the atoms at rest. It's the most that this perfect periodic structure could pass, with ideal contacts, and isn't a resistivity: a real line conducts far less once it's longer than a mean free path, and roughness can scatter its surface's states most.", "method": "Plane-wave PAW DFT in VASP, in PBEsol, r²SCAN, RPBE and PBEsol+SOC, at 450 eV, with the datasets Pt, about 15 Å of vacuum and no dipole correction. The structure is PBEsol's, and in r²SCAN and RPBE it's scaled evenly to that method's own bulk volume, without being relaxed again. PBEsol+SOC adds spin–orbit coupling to PBEsol's converged potential, without further self-consistency. The self-consistent run, which gives the work function, has a Gaussian smearing of 0.06 eV, and k-points that span 60 Å or more. In its fixed potential we took the bands and their slopes at 1863 k-points in PBEsol, on a mesh that is 4 times as fine near the Fermi level. Our own script then continued each level linearly across its cell of that mesh, found the chemical potential at 300 K, and averaged the number of open channels over the electrons' energies. The bulk's values are calculated likewise, along the same direction. The nominal thickness is that of a layer that holds the conductor's atoms at the bulk's mean volume for an atom. The excess energy is at 0 K, over as much of the bulk crystal as its atoms make. 1 fΩ m² is 10⁻¹⁵ Ω m², and one quantum is 77.5 µS.", "structure_found_by": "It's a flat cut through the crystal. It keeps PBEsol's bulk lattice along its plane, in the shortest repeat. PBEsol relaxed all its atoms, both as cut and from a shaken start with no symmetry. The shaken one ended no lower, to within 3 meV, so PBEsol then relaxed the other. Longer repeats and other packings weren't searched, so it needn't be the lowest form, and a real film might reconstruct or break up. PBEsol's relaxation has 0.1 eV of smearing, and k-points that span 40 Å or more. With those it also tried a start with parallel moments and one with mixed signs. No moment of 0.1 μB stayed that lowers the cell by 3 meV, so the final runs start with no spin.", "tests": "Our sums gave free electrons' exact conductance within 1% in one, two and three dimensions, but they can miscount at a node or a small gap, usually upwards, unless the mesh there is very fine. Several metals' bulk conductances are within about 1% of those that a second code, our DFT code, gave by another method, and CoSi's and CuAl2's within 3%. A finer mesh moved most tested bulks' by at most about 1%. In seven films, of Cu, Ru, Mo, NiAl, MoP, CoSi and NbAs, a cutoff of 600 eV, 5 Å more vacuum, denser k-points or a finer mesh for the bands moved r²SCAN's conductance by at most 1.1%, its excess energy by 0.4% and its work function by 0.03 eV (0.7%). ", "lab_check": "The conductance hasn't been checked against measurements. The work functions missed our check, on 24 clean faces of ten elements, in films of 1.5 nm or more, against Derry, Kern and Worth's recommended values (as arXiv:1902.07811 quotes them). On average r²SCAN's were 0.28 eV (5.9%) off, PBEsol's 0.20 eV (4.2%) and RPBE's 0.41 eV (8.7%), mostly too low, where our mark was 5%. Their changes between faces were 38 to 43% off, against a mark of 35%, though about 89% had the right sign.", "results": {"PBEsol": {"ballistic_conductance_along": {"[011]": {"in_quanta_of_2e2_over_h_per_nm_of_width": 8.37, "per_area_of_the_cross_section_per_fOhm_m2": 1.66, "the_bulk's_per_fOhm_m2": 2.14, "over_the_bulk's": 0.775, "quanta_with_the_chemical_potential_shifted_by_eV": {"-0.2": 6.03, "-0.1": 6.73, "+0.1": 9.1, "+0.2": 8.76}, "conductivity_over_the_bulk's_if_all_states_had_one_lifetime": 0.57}, "[001]": {"in_quanta_of_2e2_over_h_per_nm_of_width": 8.53, "per_area_of_the_cross_section_per_fOhm_m2": 1.69, "the_bulk's_per_fOhm_m2": 2.19, "over_the_bulk's": 0.772, "quanta_with_the_chemical_potential_shifted_by_eV": {"-0.2": 5.98, "-0.1": 6.79, "+0.1": 9.12, "+0.2": 8.97}, "conductivity_over_the_bulk's_if_all_states_had_one_lifetime": 0.57}}, "density_of_states_at_the_chemical_potential_per_eV_and_atom_of_the_conductor": 2.06, "the_bulk's_density_of_states": 2.0, "work_function_eV": 5.84, "excess_energy_eV_per_atom": 1.076, "excess_energy_per_nominal_surface_J_m2": 2.25}, "r²SCAN": {"lengths_scaled_by": 1.0068, "ballistic_conductance_along": {"[011]": {"in_quanta_of_2e2_over_h_per_nm_of_width": 8.42, "per_area_of_the_cross_section_per_fOhm_m2": 1.66, "the_bulk's_per_fOhm_m2": 2.03, "over_the_bulk's": 0.814, "quanta_with_the_chemical_potential_shifted_by_eV": {"-0.2": 5.85, "-0.1": 6.59, "+0.1": 8.76, "+0.2": 8.34}, "conductivity_over_the_bulk's_if_all_states_had_one_lifetime": 0.593}, "[001]": {"in_quanta_of_2e2_over_h_per_nm_of_width": 8.52, "per_area_of_the_cross_section_per_fOhm_m2": 1.67, "the_bulk's_per_fOhm_m2": 2.07, "over_the_bulk's": 0.81, "quanta_with_the_chemical_potential_shifted_by_eV": {"-0.2": 5.81, "-0.1": 6.66, "+0.1": 8.81, "+0.2": 8.55}, "conductivity_over_the_bulk's_if_all_states_had_one_lifetime": 0.593}}, "density_of_states_at_the_chemical_potential_per_eV_and_atom_of_the_conductor": 2.14, "the_bulk's_density_of_states": 1.97, "work_function_eV": 5.8, "excess_energy_eV_per_atom": 1.006, "excess_energy_per_nominal_surface_J_m2": 2.07}, "RPBE": {"lengths_scaled_by": 1.0189, "ballistic_conductance_along": {"[011]": {"in_quanta_of_2e2_over_h_per_nm_of_width": 8.15, "per_area_of_the_cross_section_per_fOhm_m2": 1.58, "the_bulk's_per_fOhm_m2": 2.01, "over_the_bulk's": 0.787, "quanta_with_the_chemical_potential_shifted_by_eV": {"-0.2": 6.29, "-0.1": 6.42, "+0.1": 8.72, "+0.2": 7.81}, "conductivity_over_the_bulk's_if_all_states_had_one_lifetime": 0.565}, "[001]": {"in_quanta_of_2e2_over_h_per_nm_of_width": 8.25, "per_area_of_the_cross_section_per_fOhm_m2": 1.6, "the_bulk's_per_fOhm_m2": 2.06, "over_the_bulk's": 0.778, "quanta_with_the_chemical_potential_shifted_by_eV": {"-0.2": 6.26, "-0.1": 6.49, "+0.1": 8.78, "+0.2": 7.99}, "conductivity_over_the_bulk's_if_all_states_had_one_lifetime": 0.565}}, "density_of_states_at_the_chemical_potential_per_eV_and_atom_of_the_conductor": 2.29, "the_bulk's_density_of_states": 2.21, "work_function_eV": 5.56, "excess_energy_eV_per_atom": 0.806, "excess_energy_per_nominal_surface_J_m2": 1.62}, "PBEsol+SOC": {"ballistic_conductance_along": {"[011]": {"in_quanta_of_2e2_over_h_per_nm_of_width": 6.66, "per_area_of_the_cross_section_per_fOhm_m2": 1.32, "the_bulk's_per_fOhm_m2": 1.76, "over_the_bulk's": 0.747, "quanta_with_the_chemical_potential_shifted_by_eV": {"-0.2": 6.2, "-0.1": 6.53, "+0.1": 5.69, "+0.2": 5.28}, "conductivity_over_the_bulk's_if_all_states_had_one_lifetime": 0.52}, "[001]": {"in_quanta_of_2e2_over_h_per_nm_of_width": 6.82, "per_area_of_the_cross_section_per_fOhm_m2": 1.35, "the_bulk's_per_fOhm_m2": 1.76, "over_the_bulk's": 0.766, "quanta_with_the_chemical_potential_shifted_by_eV": {"-0.2": 6.21, "-0.1": 6.7, "+0.1": 6.03, "+0.2": 5.95}, "conductivity_over_the_bulk's_if_all_states_had_one_lifetime": 0.52}}, "density_of_states_at_the_chemical_potential_per_eV_and_atom_of_the_conductor": 1.8, "the_bulk's_density_of_states": 1.74}}, "agreement_on_the_conductance_per_area": {"[011]": {"range_across_methods_as_percent_of_their_mean": 22, "it_is": "below the bulk's in every method"}, "[001]": {"range_across_methods_as_percent_of_their_mean": 21, "it_is": "below the bulk's in every method"}}, "inside_the_film": {"about": "In PBEsol. The shares of the conductance along [011] weigh each state by its projections on the atoms' spheres, which favour d orbitals.", "layers": 2, "spacings_of_the_top_layers_in_the_bulk_and_here_A": [[1.959, 1.859]], "percent_of_the_conductance_by_layer_from_the_top": [["Pt", 50.0], ["Pt", 50.0]]}, "structure_in_PBEsol": {"repeat_A": [[2.7698, 0.0, 0.0], [0.0, 2.7698, 0.0]], "currents'_directions": {"[011]": [1.0, 0.0, 0.0], "[001]": [0.707, 0.707, 0.0]}, "atoms_A": [["Pt", 1.385, 1.385, 7.571], ["Pt", 0.0, 0.0, 9.429]]}, "run_times": ["PBEsol relaxation of a bulk crystal, in VASP, 2 runs (1 atoms): 8 to 11 s each on 16 vCPUs (AMD EPYC).", "PBEsol bands of a bulk crystal, in VASP (1 atoms): 111 s on 16 vCPUs (AMD EPYC).", "r²SCAN relaxation of a bulk crystal, in VASP, 2 runs (1 atoms): 14 to 28 s each on 16 vCPUs (AMD EPYC).", "r²SCAN bands of a bulk crystal, in VASP (1 atoms): 319 s on 16 vCPUs (AMD EPYC).", "RPBE relaxation of a bulk crystal, in VASP, 2 runs (1 atoms): 6 to 22 s each on 16 vCPUs (AMD EPYC).", "RPBE bands of a bulk crystal, in VASP (1 atoms): 39 s on 16 vCPUs (AMD EPYC).", "PBEsol bands with spin–orbit coupling of a bulk crystal, in VASP (1 atoms): 564 s on 16 vCPUs (AMD EPYC).", "PBEsol relaxation of a film, in VASP, 3 runs (2 atoms): 20 to 33 s each on 16 vCPUs (AMD EPYC, Intel Xeon).", "PBEsol single point of a film, in VASP, 2 runs (2 atoms): 22 to 37 s each on 16 vCPUs (AMD EPYC, Intel Xeon).", "PBEsol bands of a film, in VASP (2 atoms): 242 s on 16 vCPUs (Intel Xeon).", "PBEsol single point of a bulk crystal, in VASP (1 atoms): 18 s on 16 vCPUs (AMD EPYC).", "r²SCAN bands of a film, in VASP (2 atoms): 536 s on 16 vCPUs (AMD EPYC).", "r²SCAN single point of a bulk crystal, in VASP (1 atoms): 30 s on 16 vCPUs (Intel Xeon).", "RPBE bands of a film, in VASP (2 atoms): 251 s on 16 vCPUs (Intel Xeon).", "RPBE single point of a bulk crystal, in VASP (1 atoms): 29 s on 16 vCPUs (AMD EPYC).", "PBEsol bands with spin–orbit coupling of a film, in VASP (2 atoms): 1,247 s on 16 vCPUs (AMD EPYC)."]}